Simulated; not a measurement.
{"formula": "Ca2ZnO3", "space_group": "Cmc2_1", "property": "point defect", "of": {"defect": "interstitial Zn"}, "method": {"name": "HSE06 supercell at one k-point, with the atoms held where r²SCAN left them after a search in PBEsol, and corrected for its size", "program": "VASP 6.6.1, with our DFT code for the band gap and the permittivities, and pydefect 0.10.1 for the correction"}, "notes": ["Charges from +2 to 0 were calculated, in a supercell of 72 atoms whose images lie 9.7 Å apart. There, at one mean-value k-point, away from Γ, VASP relaxed seven defect structures with PBEsol, and then, with r²SCAN, the best at each charge that the defect held. A relaxation stops, often at its first step in the second functional, once it is predicted to gain under 4 meV more in the first or 8 meV in the second, and that gain is counted. One that runs out of steps may have up to 50 meV left. The size correction (after Kumagai and Oba) uses a static permittivity of 7.1 to 13.7 by axis.", "Each charge's spin was chosen at a k-point that splits degenerate levels, and in PBEsol unless another came close there, so a higher one may be the true one. Only its likeliest places were calculated, so a lower one may have been missed. Only the nearest neighbours are listed, so longer bonds may be left out.", "The remaining notes are on the crystal's structure and ground state.", "The gap in r²SCAN is typically 20 to 30% too narrow, by our tests."], "caution": "Some of these results are doubtful; see the notes after them.", "structure": {"cell": {"a": 11.246, "b": 6.483, "c": 4.83}, "sites": [["Ca", "8b", 0.1601, 0.1772, 0], ["Zn", "4a", 0, 0.3382, 0.4701], ["O", "4a", 0, 0.3683, 0.051], ["O", "8b", 0.1536, 0.1766, 0.5095]], "relaxed_in": "r²SCAN", "starting_structure": "a calculated one from the Alexandria database"}, "values": {"host_band_gap_eV": 4.07, "stable_charges": [2, 1, 0], "further_charges_may_be_stable": true, "transition_levels": [{"charges": "+2/+1", "above_valence_band_eV": 2.94, "below_conduction_band_eV": 1.13}, {"charges": "+1/0", "above_valence_band_eV": 3.21, "below_conduction_band_eV": 0.86}]}, "ground_state": {"method": "r²SCAN", "program": "our DFT code", "energy_above_hull_meV_per_atom": 100, "magnetic_order": "none"}, "notes_on_the_results": {"notes": ["VASP then ran HSE06 on three of the defect's structures and on the perfect cell, with the atoms held. Those are the states that were stable in r²SCAN or might become so, and the hybrid hasn't tested any other charge. The valence-band top is the perfect cell's highest level, moved by r²SCAN's step from its k-point to the true top, and the gap of 4.1 eV is HSE06's by our DFT code.", "As the Fermi level rises through the gap, the defect's charge goes from +2 to +1, then 0. (+2/+1) lies 2.94 eV above the valence-band top and 1.13 eV below the conduction-band bottom. (+1/0) lies 3.21 eV above the valence-band top and 0.86 eV below the conduction-band bottom. No negative state was found to be stable in the gap.", "Counting from the valence-band top, the study from r²SCAN's energies, in the same gap, has (+2/+1) at 2.82 eV; (+1/0) at 3.09 eV.", "At a charge of +2, it has 4 O at 1.95 to 2.08 Å, and one Zn atom has moved 0.7 Å away from it. At a charge of +1, with one unpaired electron and 42% of the atoms' spin on one Zn, it has 2 O at 1.96 Å. At a charge of 0, it has 2 O at 2.07 Å and 2 Zn at 2.45 Å.", "No run was made at a negative charge, since the search stops where PBEsol shows no level of the defect's own for more electrons, so such a state isn't ruled out.", "HSE06 often makes so wide a gap too narrow, by a few tenths of an eV or, in the widest, by over 2 eV, so levels may lie further from one edge or both than is given, and one just inside the true gap may be missed.", "Another form of this crystal is 2 meV per atom lower, so this one may be unstable to a distortion that this supercell can't hold."], "on_the_method": {"known_error": "This sort of defect wasn't checked systematically, but donors' levels deeper than 0.1 eV were 0.3 eV from measured ones on average, and anion vacancies' 0.5 eV."}}, "run_times": {"this_property": ["Our DFT code, r²SCAN single point (12 atoms, 48 k-points): 9 s on 4 vCPUs (AMD EPYC).", "Our DFT code, HSE06 single point with band energies (12 atoms, 48 k-points, bands at 1 k-point): 50 s on 16 vCPUs (AMD EPYC).", "Our DFT code, r²SCAN single point with band energies (12 atoms, 150 k-points, bands at 4 k-points): 14 s on 4 vCPUs (AMD EPYC).", "Our DFT code, r²SCAN DFPT Γ-point phonons, permittivity and Born charges with their ground state (12 atoms, 48 k-points, further k-points of its own for the field's response): 32 s on 16 vCPUs (AMD EPYC).", "pydefect, finite-size charge corrections, 9 runs: 2 to 3 s each on 4 vCPUs (AMD EPYC), summing to 21 s.", "Its runs, timed or not, include those on the perfect crystal, and the semilocal search for the defect's structures."]}}